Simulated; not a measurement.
{"formula": "Ba2LaSbO6", "space_group": "R-3", "property": "point defect", "of": {"defect": "Ba on La's site"}, "method": {"name": "r²SCAN supercell at one k-point, searched from several starting structures in PBEsol, relaxed in VASP, given its energies by single points in our DFT code, corrected for its size, and set against HSE06's band edges", "program": "VASP 6.6.1 for the supercells' structures, with our DFT code for their energies, our DFT code for the band edges and the permittivity, and pydefect 0.10.1 for the correction", "known_error": "This sort of defect wasn't checked systematically, but donors' levels deeper than 0.1 eV were 0.4 eV from measured ones on average, and anion vacancies' 0.6 eV, and localised holes were up to 0.8 eV too deep; formation energies were 0.5 eV off for Schottky and Frenkel pairs, nearly all in halides, and a like calculation of neutral oxygen vacancies was 0.8 eV off. All those tests but the oxygen vacancies' had VASP's energies for the supercells, and not our DFT code's. The cells weren't relaxed again in our DFT code, which would usually change the energies only slightly. A capture's relaxation and emission peak are more sensitive to that."}, "notes": ["Charges from +3 to −1 were calculated, in a supercell of 60 atoms whose images lie 10.5 Å apart. There, at one mean-value k-point, away from Γ, VASP relaxed 14 defect structures with PBEsol, and then, with r²SCAN, the best at each charge that the defect held. A relaxation stops, often at its first step in the second functional, once it is predicted to gain under 4 meV more in the first or 8 meV in the second, and that gain is counted. One that runs out of steps may have up to 50 meV left. The size correction (after Kumagai and Oba) uses a static permittivity of 20 to 27 by axis.", "The remaining notes are on the crystal's structure and ground state.", "The gap in r²SCAN is typically 20 to 30% too narrow, by our tests."], "caution": "Some of these results are doubtful; see the notes after them.", "structure": {"cell": {"a": 6.14, "c": 14.852}, "sites": [["Ba", "6c", 0, 0, 0.2517], ["La", "3a", 0, 0, 0], ["Sb", "3b", 0, 0, 0.5], ["O", "18f", 0.031, 0.4669, 0.2441]], "relaxed_in": "r²SCAN", "starting_structure": "a calculated one from the Materials Project"}, "values": {"host_band_gap_eV": 5.85, "stable_charges": null, "transition_levels": [{"charges": "+1/0", "above_valence_band_eV": null, "below_conduction_band_eV": null}, {"charges": "0/-1", "above_valence_band_eV": null, "below_conduction_band_eV": null}], "formation_energy_with_fermi_level_at_valence_band_top_eV": {"+1": null, "0": 1.12, "-1": 2.21}, "formation_energy_with_fermi_level_in_mid_gap_eV": -0.72, "growth_for_these_energies": {"favours_the_defect": "most", "chemical_potentials_from_elements_at_0_K_eV": {"Ba": -4.42, "La": -8.21}, "in_equilibrium_with": ["O₂ gas at 1000 K and 1 bar", "solid Ba₅Sb₂O₁₀ (structure by analogy)", "solid BaO from the Materials Project"]}, "opposite_growth": {"chemical_potentials_from_elements_at_0_K_eV": {"Ba": -3.31, "La": -4.94}, "in_equilibrium_with": ["elemental Sb", "solid La₂O₃ from the Materials Project", "solid La₃SbO₇ from the Materials Project"], "adds_to_formation_energy_eV": 2.16}, "unpaired_electrons": {"+1": null, "0": 1, "-1": 0}, "capture_of_a_carrier": {"charge_before": 0, "captures": "electron", "zero_phonon_line_eV": 4.76, "relaxation_energy_eV": 1.4, "mean_phonon_energy_meV": 50, "huang_rhys_factor": 27.9, "classical_barrier_to_nonradiative_capture_eV": 2.01, "emission_peak_if_radiative_eV": 3.36, "emission_width_at_300_K_eV": 0.72}}, "ground_state": {"method": "r²SCAN", "program": "our DFT code", "energy_above_hull_meV_per_atom": 0, "magnetic_order": "none"}, "notes_on_the_results": {"notes": ["Aligned by the mean electrostatic potential, HSE06's valence-band top lies 0.77 eV below r²SCAN's, and its conduction-band bottom 0.24 eV above r²SCAN's, whose gap is 4.85 eV with the supercell's settings. These values leave out spin–orbit coupling, which hardly changes the ground state's gap. Unless it is said below, a deep level stays put while those edges move, so its depth changes by that edge's shift.", "The formation energies and levels are from single points in our DFT code with r²SCAN, at the same k-point, on the structures that VASP relaxed: the perfect cell's and the defect's at charges of +2, +1, 0 and −1, and also as the trapped hole distorts it. The elements' energies are our DFT code's too, as the chemical potentials are. The structures, the spins, the orbitals that decide which states count and the relaxation that follows a capture are VASP's. So are r²SCAN's own gap and band edges above, and the energy by which the perfect crystal traps a carrier, which therefore compares only roughly with the energies here. Any other structure's energy is VASP's, plus the two codes' difference at the nearest of those charges.", "The level (+1/0) isn't settled, since if the localised hole comes out too deep, it comes out too near the valence band. At the level (0/−1) the hole is localised on a pair of O that were 2.78 Å apart. Its energy is taken from the orbital that it empties, in the distorted cell with that orbital filled, since r²SCAN would spread it out, and moves with the valence-band top from r²SCAN to HSE06.", "At a charge of −1, it has 6 O at 2.50 Å, where La had 6 O at 2.37 Å. At a charge of +1, it has 6 O at 2.48 to 2.60 Å, where La had 6 O at 2.37 Å, and one O atom has moved 1.1 Å off its site, and two O have formed a bond of 1.51 Å. At a charge of 0 the defect has the localised hole. It is shared by two O, which close from 2.78 to 2.35 Å and hold 49% and 38% of its orbital.", "At a charge of 0 the defect can capture an electron from the conduction-band bottom, which frees 4.76 eV. The atoms then move, by 6.3 amu^½ Å in mass-weighted distance, and give 1.40 eV to phonons, so the emission peaks at 3.36 eV. Of that relaxation, 0.38 eV is the correction for the cell's size, mostly for the ions' polarisation beyond it. The motion and its forces are only those within the cell. By the forces that set off that motion, the phonons' mean energy is 50 meV, and so the Huang–Rhys factor is 28. That makes the band 0.63 eV wide at half its height in the cold, and 0.72 eV at 300 K. The two states' parabolas cross 2.0 eV up, which is the classical barrier to capture without light. Any error in HSE06's gap passes into these energies. Stiff modes rule the phonons' mean energy, so the Huang–Rhys factor is a lower bound. The electron is taken from its band's edge, though by this method it first traps itself in this crystal, by 0.93 eV, which would lower the zero-phonon line by as much. In our tests in GaN, this method's emission peaks were 0.15 to 0.9 eV too low.", "Much of the conduction-band bottom lies on La, whose 4f levels r²SCAN misplaces, so the defect's levels are less sure than usual.", "By this method a hole also traps itself in the perfect crystal, by 0.60 eV, so no more than the rest of its depth binds it to the defect.", "O₂ is taken as no richer than at 1000 K and 1 bar, and all else is at 0 K. With the Fermi level less than 3.64 eV below the conduction-band bottom its energy is below zero, so it would form until it had pushed the Fermi level back.", "The charge 0 is stable by only 0.29 eV, which is within this method's error, so it may not be stable at all. This Ba has no valence electron left to give once the defect's charge is −1, so at +1 the further holes are on the host's atoms. Only the nearest neighbours are listed, so longer bonds may be left out. HSE06 often makes so wide a gap too narrow, by a few tenths of an eV or, in the widest, by over 2 eV, so levels may lie further from one edge or both than is given, and one just inside the true gap may be missed. The edges' error also passes into the formation energies of charged states, and of those with a shallow or localised carrier.", "With two or more holes, this defect may have a lower structure than the search found, since two O atoms can then bond, and not every pair was tried. So the values that this is likeliest to change aren't given, and the others are for the structures that were found."]}, "run_times": {"this_property": ["Our DFT code, r²SCAN single point, 7 runs: from 7 s (10 atoms, 4×4×4 k-mesh) to 40 s (60 atoms, 1 k-point) on 4 vCPUs, summing to 3.1 min.", "Our DFT code, HSE06 single point with band energies (10 atoms, 3×3×3 k-mesh, bands at 1 k-point): 16 s on 16 vCPUs (AMD EPYC).", "Our DFT code, r²SCAN single point with band energies, 2 runs (10 atoms, 5×5×5 k-mesh): 8 s (bands at 16 k-points) and 10 s (bands at 4 k-points) on 4 vCPUs.", "Our DFT code, r²SCAN DFPT Γ-point phonons, permittivity and Born charges with their ground state (10 atoms, 4×4×4 k-mesh, further k-points of its own for the field's response): 22 s on 16 vCPUs (AMD EPYC).", "pydefect, finite-size charge corrections, 19 runs: 2 to 4 s each on 4 vCPUs, summing to 45 s.", "Its runs, timed or not, include those on the perfect crystal, and any on an element, but not those behind its hull of competing phases."]}}